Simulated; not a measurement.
{"formula": "CaB2O2(OH)4", "space_group": "C2/c", "property": "large polarons", "method": {"name": "r²SCAN, by Fröhlich's model and Feynman's solution of it, from the band masses, the Born charges and the vibrations at Γ", "program": "dft", "known_error": "In our tests on six simple semiconductors and halides, the electrons' coupling lay within 20% of the value that follows from measurements in five (listed by Devreese, arXiv:cond-mat/0004497) and was half of it in CuCl (whose measured phonon we took from memory), and holes, edges of d or f bands and compounds of Pb, Bi or Po weren't tested."}, "notes": ["Masses are in electron masses, at the polar phonons' energy from each band edge, and α is the Fröhlich coupling. The model leaves out short-range forces, which can trap a carrier whatever its α.", "Here k is in the reciprocal vectors of the cell that is given.", "The remaining notes are on the crystal's structure and ground state.", "The gap in r²SCAN is typically 20 to 30% too narrow, by our tests."], "caution": "Some of these results are doubtful; see the notes after them.", "values": {"electron_frohlich_coupling": 2.93, "electron_polaron_binding_meV": 204, "electron_polaron_mass_m_e": 1.0, "hole_frohlich_coupling": null, "hole_polaron_binding_meV": null, "hole_polaron_mass_m_e": null, "mean_longitudinal_polar_phonon_meV": 67}, "structure": {"cell": {"a": 10.02, "b": 9.524, "c": 4.42, "beta": 90.97}, "sites": [["Ca", "4e", 0, 0.2101, 0.25], ["H", "8f", 0.1149, 0.4759, 0.369], ["H", "8f", 0.2025, 0.2801, 0.7262], ["B", "8f", 0.2082, 0.0689, 0.8113], ["O", "8f", 0.1429, 0.2007, 0.7061], ["O", "8f", 0.142, 0.4166, 0.1997], ["O", "8f", 0.1669, 0.049, 0.1238]], "relaxed_in": "r²SCAN", "starting_structure": "a measured one from the Crystallography Open Database"}, "ground_state": {"method": "r²SCAN", "program": "dft", "energy_above_hull_meV_per_atom": 1, "magnetic_order": "none"}, "notes_on_the_results": {"notes": ["ε∞ is 2.62 and ε₀ is 8.28, and 1/ε∞ − 1/ε₀, as a mean over directions, is 0.253. The longitudinal polar modes that screen most lie between 20 and 156 meV. One mean stands for them only roughly.", "Electrons, at Γ: the conductivity mass is 0.56, and α uses ⟨√m⟩² = 0.56. Summed over the polar modes, α is 2.93, and with a mean phonon of 67 meV the length √(ħ/2mω) is 10.1 Å. The polaron is bound by 204 meV, and its mass is 1.0.", "Holes, at a point near k = (0.11, 0, −0.44): the conductivity mass is 2.9, and α uses ⟨√m⟩² = 3.6. Summed over the polar modes, α is 7.33, and with a mean phonon of 67 meV the length √(ħ/2mω) is 4.0 Å. The polaron is bound by 578 meV, and its mass is 120. With the band's anisotropy, the coupling is taken to add to the polaron's mass as α = 8.37 would in a round band. By direction and band, the masses run from about 2.0 to 12 or more, so one mass stands for them only roughly. The polaron's binding and mass are unsure, since so strongly coupled a carrier may well trap itself and hop, which a large polaron's model doesn't describe. None of these numbers for the holes counts as a value, since in r²SCAN another valley at a point near k = (0.97, 0, 0.42), or a flat stretch of the band, lies within 0.05 eV of their edge, and the model leaves that out."]}, "run_times": {"this_property": ["r²SCAN DFPT Γ-point phonons, permittivity and Born charges with their ground state (26 atoms, 40 k-points, further k-points of its own for the field's response): 39 s on 16 vCPUs (Intel Xeon).", "r²SCAN single point with band energies, 2 runs (26 atoms, 40 k-points): 10 s (bands at 105 k-points) and 15 s (bands at 197 k-points) on 16 vCPUs (Intel Xeon).", "r²SCAN single point with band energies, 4 runs (26 atoms, 40 k-points): from 11 s (bands at 1 k-point) to 26 s (bands at 10 k-points) on 4 vCPUs (Intel Xeon), summing to 65 s.", "Together these used 21 vCPU-minutes."]}}